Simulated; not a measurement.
{"formula": "BiWO4", "space_group": "Cmcm", "property": "lattice thermal conductivity", "of": {"temperature_K": 300}, "method": {"name": "harmonic phonons by finite displacements in r²SCAN+U", "program": "Our DFT code for the forces and phonopy 4.13 for the interpolation, with our own scripts for the force constants and sums", "known_error": "In our tests of r²SCAN, 11 of 136 crystals with a measured structure had an imaginary mode, and in 7 crystals whose lowest mode was at 20i to 73i cm⁻¹, VASP's lay within 9 cm⁻¹ of it."}, "notes": ["Those differ slightly, which adds to the error of any difference between the runs, and can by itself fail a check.", "The electrons are smeared by 0.15 eV, which weakens any anomaly that comes from the Fermi surface.", "r²SCAN can invent an imaginary mode in a magnetic metal: in our test it gave a stable ferromagnet (hcp Co) a large one, in two programs.", "The k-points can move a metal's low modes far: in our tests a denser mesh raised one by half in one metal, and made a large imaginary one real in another.", "The spectrum is that of this magnetic state, and weak moments that the real metal lacks could hide an instability.", "Wavevectors q are in the reciprocal axes of the conventional cell.", "The vibrations are calculated without spin–orbit coupling, which can shift them with such heavy atoms.", "The remaining notes are on the crystal's structure and ground state.", "The magnetic orders were compared without spin–orbit coupling, which is strong on W, and can change which is lowest.", "r²SCAN+U can choose the wrong magnetic order, or give one to a crystal that really has none.", "A U can give moments to a compound with one d electron that really has none, as it does the metal SrVO₃, and VO₂, whose ions really pair."], "caution": "Some of these results are doubtful; see the notes after them.", "structure": {"cell": {"a": 3.875, "b": 15.218, "c": 5.591}, "sites": [["Bi", "4c", 0, 0.3079, 0.25], ["W", "4c", 0, 0.0838, 0.25], ["O", "4a", 0, 0, 0], ["O", "4c", 0, 0.5912, 0.25], ["O", "8f", 0, 0.1878, 0.0158]], "relaxed_in": "r²SCAN+U (U = 3 eV on W)", "starting_structure": "a calculated one from the Alexandria database"}, "values": {"conductivity_W_per_m_K": null}, "ground_state": {"method": "r²SCAN+U", "program": "our DFT code", "energy_above_hull_meV_per_atom": 41, "magnetic_order": "ferromagnetic", "kind_of_order_is_decided_in_this_method": false}, "notes_on_the_results": {"notes": ["No conductivity was calculated, since the Boltzmann equation needs every phonon to be real.", "The imaginary modes weren't calculated again with more k-points, although too few can make one where the bands are steep.", "There are imaginary modes at 4 of the 6 wavevectors that were calculated. The lowest calculated mode is 1957i cm⁻¹ at q = (1/2, 1/2, 0). It has 96% of its kinetic energy on O. O moves furthest. So the crystal, as calculated, would distort at 0 K. But the noise in the force constants is put at 19.32 eV/Å², far above the usual. With a Hubbard U that can mean that the slightest shifts rearrange the electrons, so that the forces aren't proportional to them. The size of that frequency then means little.", "With a Hubbard U, so large an imaginary mode, beside unusually noisy force constants, probably means that the electrons' calculated state is itself unstable, or nearly so, to an order of charges or orbitals that its cell or symmetry leaves out. It then doesn't show that the real crystal distorts. So none of its frequencies counts as a value.", "The remaining notes are on the crystal's structure and ground state.", "The magnetic order is undecided, since the lowest states are too close to rank with confidence.", "The crystal comes out as a metal with its U, which suits insulators: a U favours moments, and an order of charges or orbitals that would open a gap can be missed.", "Spin–orbit coupling takes the ground state's density of states at the Fermi level from 0.08 to 0.10 per eV per atom."]}, "run_times": {"this_property": ["Our DFT code, r²SCAN+U single point, 56 runs (spin-polarised): from 18 s (12 atoms, 384 k-points) to 9.8 min (24 atoms, 192 k-points) on 16 vCPUs (AMD EPYC), summing to 2.4 h.", "Our DFT code, r²SCAN+U single point, with its SCF unconverged, 2 runs (24 atoms, 192 k-points, spin-polarised): 18 to 29 min each on 16 vCPUs (AMD EPYC).", "Our DFT code, r²SCAN+U single point (24 atoms, 192 k-points, spin-polarised): 14 min on 32 vCPUs (AMD EPYC).", "phonopy, phonon spectrum and thermal properties from given force constants (12 atoms): 2 s on 4 vCPUs (AMD EPYC).", "phonopy, phonon density of states from given force constants (12 atoms): 2 s on 4 vCPUs (AMD EPYC).", "Together these used 58 vCPU-hours."]}}